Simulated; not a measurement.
{"formula": "Rh2IrIn3", "space_group": "Cmmm", "property": "optical response and colour of a metal", "method": {"name": "r²SCAN", "program": "dft", "known_error": "In our tests on 21 metals, its reflectance near 633 nm missed the measured one by 4 percentage points in the median, but by 19 to 28 in copper, TiN and AuAl₂, and in an earlier test by 38 in VN."}, "notes": ["The spectrum is that of independent particles, without local fields or spin–orbit coupling. The free electrons' damping isn't calculated, but taken as 0.1 eV. The transitions between bands are smeared by 0.1 eV, and their lifetimes, which would smooth peaks and dips, are left out.", "A reflectance is a flat surface's at normal incidence, and the colour is that of its mirror reflection in daylight. They and ε are means over polarisations. The film is free-standing and has that mean ε, and the sunlight is AM1.5G. The sphere is far smaller than the wavelength, and a value for a range is a mean over photon energy.", "The lowest plasmon is taken as the first energy at which ε₁ rises through zero with an ε₂ under 2, or under 5 if that zero is sharp. The strongest peak of energy loss can lie far higher. Over 8 eV ε₁ often grazes zero, so the plasmon can be many eV wide, and another zero could have counted. Its energy hasn't been tested against measurement."], "structure": {"cell": {"a": 4.56, "b": 13.679, "c": 6.367}, "sites": [["Rh", "2a", 0, 0, 0], ["Rh", "2d", 0, 0, 0.5], ["Rh", "4i", 0, 0.3332, 0], ["Ir", "4j", 0, 0.333, 0.5], ["In", "4l", 0, 0.5, 0.2486], ["In", "8n", 0, 0.1659, 0.2476]], "relaxed_in": "r²SCAN", "starting_structure": "a calculated one from the Alexandria database"}, "values": {"unscreened_plasma_energy_of_free_electrons_eV": 4.29, "least_unscreened_plasma_energy_over_polarisations_eV": 4.05, "polarisation_of_plasmon_and_onset": "none, as they are those of the mean ε", "lowest_plasmon_eV": 12.81, "interband_onset_eV": null, "reflectance_percent": {"450 nm": 42, "550 nm": 47, "633 nm": 51, "650 nm": 51}, "permittivity_at_633_nm": {"ε1": 0.07, "ε2": 17}, "interband_ε2": {"0.5 eV": 31, "0.75 eV": 26, "1 eV": 22, "1.25 eV": 19, "1.5 eV": 17, "2 eV": 16, "3 eV": 12, "5 eV": 7.5}, "colour_CIELAB": {"L*": 74, "a*": 2, "b*": 5, "C*": 6}, "sunlight_absorbed_by_an_opaque_piece_percent": 46, "daylight_through_a_10_nm_film_percent": 31, "width_of_hyperbolic_range_eV": 0.0, "absorption_of_a_small_sphere_in_water_um2_per_um3": {"400 to 700 nm": 18, "700 to 1350 nm": 7.3}, "mean_interband_ε2_from_800_to_2500_nm": 22}, "ground_state": {"method": "r²SCAN", "program": "dft", "energy_above_hull_meV_per_atom": 33, "magnetic_order": "none"}, "notes_on_the_results": {"notes": ["The free electrons' plasma energy is 4.29 eV (4.5 along a, 4.3 along b and 4.1 along c). The mean ε₁ first rises through zero at 1.51 eV, but with an ε₂ of 17 that is too damped to count as a plasmon. The lowest zero that is sharp, or has little loss, is the plasmon at 12.81 eV.", "Up to 8 eV, the mean ε₂ of the transitions between bands has local peaks of 10 at 5.4 eV and 12 at 6.8 eV. It is already over 1 at 0.3 eV, the lowest energy that is looked at, so no onset is given. A clear window, in which it stays under 1 just above the plasmon, is looked for only where the plasmon lies under 5 eV.", "At 633 nm, by axis, ε is −0.57 + 17i along a, −0.47 + 17i along b and 1.3 + 17i along c.", "Between 0.5 and 5 eV, a small sphere of it in water absorbs with its most prominent peak at 3.84 eV, where its cross-section for each volume is 46 μm² per μm³ and ε is 0.26 + 6.7i for the polarisation that absorbs most. The sphere's plasmon needs ε₁ near −3.5 and a small ε₂.", "From 1.90 eV to 2.30 eV, ε₁ is negative for one polarisation and positive for another, and that is the widest of several such stretches. But to count as hyperbolic it has to be larger in size than ε₂ in both, and no such range is 0.05 eV wide. Within that stretch it comes nearest at 2.04 eV, where ε is −0.77 + 16i along a, −0.91 + 16i along b and 0.89 + 16i along c."]}, "run_times": {"this_property": ["r²SCAN single point with independent-particle optics (12 atoms, 320 k-points, 80-point k-mesh for the optics, 183 bands, k·p interpolation between the k-points): 2.5 min on 4 vCPUs (AMD EPYC)."]}}